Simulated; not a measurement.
{"formula": "MgV2O6", "space_group": "Pbcn", "property": "Raman spectrum", "method": {"name": "harmonic modes at Γ, from force constants, Born charges and Raman tensors by perturbation theory in r²SCAN, with Placzek's formula for a powder's areas at 532 nm and 300 K, off resonance", "program": "The DFT code, with our own scripts for the modes, their symmetries and their areas", "known_error": "In our tests on 40 insulators, half of 110 measured Raman lines were met within 1.4%, and nine in ten within 7%; the line of largest area was the one that is measured strongest in 8 of 10 crystals (whose spectra we took from memory), and no efficiency was set against a measured one."}, "notes": ["Strongest means of largest area. Widths aren't calculated, and a narrow line may stand taller.", "Only a few kinds of bond are examined in naming a mode's motion, so it may also stretch others.", "The remaining notes are on the crystal's structure and ground state.", "A real form can lie above another if it is made at high pressure or temperature. DFT can also misrank two forms, as r²SCAN puts rutile above anatase, and hcp Co above bcc.", "In our tests on thirteen oxides of pentavalent V, the gap in r²SCAN was from 13% narrower than the measured one to 30% wider, and more often wider."], "caution": "Some of these results are doubtful; see the notes after them.", "structure": {"cell": {"a": 13.548, "b": 5.57, "c": 4.8}, "sites": [["Mg", "4c", 0, 0.1825, 0.25], ["V", "8d", 0.1624, 0.3154, 0.7452], ["O", "8d", 0.0837, 0.1219, 0.6022], ["O", "8d", 0.0986, 0.401, 0.0476], ["O", "8d", 0.2464, 0.3617, 0.4021]], "relaxed_in": "r²SCAN", "starting_structure": "a calculated one from the Materials Project"}, "values": {"lines_allowed_by_symmetry": 54, "strongest_line_cm-1": 606, "strongest_line_percent_of_area": 33, "strongest_line_efficiency_1e-9_per_cm_per_sr": 3000, "total_efficiency_1e-9_per_cm_per_sr": 9100, "lines": [{"frequency_cm-1": 82, "symmetry": "B3g", "area_percent_of_strongest": 6, "kinetic_energy_and_motion": "V 61%, O 39%"}, {"frequency_cm-1": 95, "symmetry": "Ag", "area_percent_of_strongest": 1, "kinetic_energy_and_motion": "V 58%, O 39%"}, {"frequency_cm-1": 140, "symmetry": "B1g", "area_percent_of_strongest": "<1", "kinetic_energy_and_motion": "V 51%, O 48%"}, {"frequency_cm-1": 153, "symmetry": "B2g", "area_percent_of_strongest": 1, "kinetic_energy_and_motion": "V 56%, O 32%"}, {"frequency_cm-1": 163, "symmetry": "B3g", "area_percent_of_strongest": 13, "kinetic_energy_and_motion": "V 60%, O 22%, Mg 18%"}, {"frequency_cm-1": 164, "symmetry": "B2g", "area_percent_of_strongest": 2, "kinetic_energy_and_motion": "V 48%, O 45%"}, {"frequency_cm-1": 195, "symmetry": "B3g", "area_percent_of_strongest": "<1", "kinetic_energy_and_motion": "O 80%"}, {"frequency_cm-1": 197, "symmetry": "Ag", "area_percent_of_strongest": 5, "kinetic_energy_and_motion": "O 54%, Mg 27%, V 20%"}, {"frequency_cm-1": 200, "symmetry": "B1g", "area_percent_of_strongest": "<1", "kinetic_energy_and_motion": "V 42%, O 34%, Mg 24%"}, {"frequency_cm-1": 225, "symmetry": "B1g", "area_percent_of_strongest": 1, "kinetic_energy_and_motion": "O 41%, V 35%, Mg 23%"}, {"frequency_cm-1": 243, "symmetry": "Ag", "area_percent_of_strongest": 26, "kinetic_energy_and_motion": "O 65%, V 34%"}, {"frequency_cm-1": 248, "symmetry": "B2g", "area_percent_of_strongest": "<1", "kinetic_energy_and_motion": "O 62%, V 24%"}, {"frequency_cm-1": 257, "symmetry": "B3g", "area_percent_of_strongest": 1, "kinetic_energy_and_motion": "O 48%, V 29%, Mg 23%"}, {"frequency_cm-1": 263, "symmetry": "B1g", "area_percent_of_strongest": "<1", "kinetic_energy_and_motion": "Mg 50%, O 39%"}, {"frequency_cm-1": 266, "symmetry": "Ag", "area_percent_of_strongest": 30, "kinetic_energy_and_motion": "O 53%, V 33%"}, {"frequency_cm-1": 269, "symmetry": "B3g", "area_percent_of_strongest": 2, "kinetic_energy_and_motion": "Mg 52%, O 34%"}, {"frequency_cm-1": 285, "symmetry": "B2g", "area_percent_of_strongest": "<1", "kinetic_energy_and_motion": "O 47%, Mg 32%, V 21%"}, {"frequency_cm-1": 297, "symmetry": "Ag", "area_percent_of_strongest": 22, "kinetic_energy_and_motion": "O 52%, Mg 38%"}, {"frequency_cm-1": 307, "symmetry": "B2g", "area_percent_of_strongest": "<1", "kinetic_energy_and_motion": "O 47%, V 34%, Mg 19%"}, {"frequency_cm-1": 314, "symmetry": "B3g", "area_percent_of_strongest": "<1", "kinetic_energy_and_motion": "O 92%"}, {"frequency_cm-1": 315, "symmetry": "B1g", "area_percent_of_strongest": "<1", "kinetic_energy_and_motion": "O 62%, Mg 22%, V 16%"}, {"frequency_cm-1": 324, "symmetry": "Ag", "area_percent_of_strongest": 7, "kinetic_energy_and_motion": "O 59%, V 40%"}, {"frequency_cm-1": 324, "symmetry": "B1g", "area_percent_of_strongest": 1, "kinetic_energy_and_motion": "O 71%, V 18%"}, {"frequency_cm-1": 333, "symmetry": "Ag", "area_percent_of_strongest": 5, "kinetic_energy_and_motion": "O 66%, V 29%"}, {"frequency_cm-1": 350, "symmetry": "B2g", "area_percent_of_strongest": 2, "kinetic_energy_and_motion": "O 88%"}, {"frequency_cm-1": 353, "symmetry": "B2g", "area_percent_of_strongest": "<1", "kinetic_energy_and_motion": "O 68%, V 21%"}, {"frequency_cm-1": 358, "symmetry": "B3g", "area_percent_of_strongest": 2, "kinetic_energy_and_motion": "Mg 59%, O 31%"}, {"frequency_cm-1": 363, "symmetry": "B1g", "area_percent_of_strongest": "<1", "kinetic_energy_and_motion": "O 54%, V 30%, Mg 17%"}, {"frequency_cm-1": 369, "symmetry": "Ag", "area_percent_of_strongest": 7, "kinetic_energy_and_motion": "O 90%"}, {"frequency_cm-1": 398, "symmetry": "B1g", "area_percent_of_strongest": "<1", "kinetic_energy_and_motion": "O 73%, V 17%"}, {"frequency_cm-1": 401, "symmetry": "B3g", "area_percent_of_strongest": 1, "kinetic_energy_and_motion": "O 71%, V 22%"}, {"frequency_cm-1": 411, "symmetry": "B1g", "area_percent_of_strongest": "<1", "kinetic_energy_and_motion": "O 56%, Mg 31%"}, {"frequency_cm-1": 422, "symmetry": "Ag", "area_percent_of_strongest": 9, "kinetic_energy_and_motion": "O 90%"}, {"frequency_cm-1": 426, "symmetry": "B3g", "area_percent_of_strongest": "<1", "kinetic_energy_and_motion": "O 71%, Mg 26%"}, {"frequency_cm-1": 433, "symmetry": "B2g", "area_percent_of_strongest": "<1", "kinetic_energy_and_motion": "O 93%"}, {"frequency_cm-1": 460, "symmetry": "B1g", "area_percent_of_strongest": "<1", "kinetic_energy_and_motion": "O 93%"}, {"frequency_cm-1": 466, "symmetry": "B3g", "area_percent_of_strongest": 2, "kinetic_energy_and_motion": "O 91%"}, {"frequency_cm-1": 477, "symmetry": "B2g", "area_percent_of_strongest": "<1", "kinetic_energy_and_motion": "O 86%"}, {"frequency_cm-1": 487, "symmetry": "Ag", "area_percent_of_strongest": 3, "kinetic_energy_and_motion": "O 93%"}, {"frequency_cm-1": 495, "symmetry": "B2g", "area_percent_of_strongest": 2, "kinetic_energy_and_motion": "O 92%"}, {"frequency_cm-1": 499, "symmetry": "B3g", "area_percent_of_strongest": "<1", "kinetic_energy_and_motion": "O 63%, V 37%"}, {"frequency_cm-1": 519, "symmetry": "B1g", "area_percent_of_strongest": "<1", "kinetic_energy_and_motion": "O 82%"}, {"frequency_cm-1": 606, "symmetry": "Ag", "area_percent_of_strongest": 100, "kinetic_energy_and_motion": "O 90%; stretches V–O"}, {"frequency_cm-1": 617, "symmetry": "B1g", "area_percent_of_strongest": 1, "kinetic_energy_and_motion": "O 79%, V 21%; stretches V–O"}, {"frequency_cm-1": 645, "symmetry": "B3g", "area_percent_of_strongest": "<1", "kinetic_energy_and_motion": "O 95%; stretches V–O"}, {"frequency_cm-1": 719, "symmetry": "B2g", "area_percent_of_strongest": 1, "kinetic_energy_and_motion": "O 80%, V 19%; stretches V–O"}, {"frequency_cm-1": 745, "symmetry": "Ag", "area_percent_of_strongest": 1, "kinetic_energy_and_motion": "O 71%, V 29%; stretches V–O"}, {"frequency_cm-1": 765, "symmetry": "B1g", "area_percent_of_strongest": 1, "kinetic_energy_and_motion": "O 82%, V 17%; stretches V–O"}, {"frequency_cm-1": 797, "symmetry": "B3g", "area_percent_of_strongest": "<1", "kinetic_energy_and_motion": "O 79%, V 20%; stretches V–O"}, {"frequency_cm-1": 871, "symmetry": "B1g", "area_percent_of_strongest": "<1", "kinetic_energy_and_motion": "O 87%; stretches V–O"}, {"frequency_cm-1": 876, "symmetry": "B3g", "area_percent_of_strongest": "<1", "kinetic_energy_and_motion": "O 83%, V 17%; stretches V–O"}, {"frequency_cm-1": 878, "symmetry": "B2g", "area_percent_of_strongest": "<1", "kinetic_energy_and_motion": "O 83%, V 16%; stretches V–O"}, {"frequency_cm-1": 954, "symmetry": "Ag", "area_percent_of_strongest": 37, "kinetic_energy_and_motion": "O 78%, V 22%; stretches V–O"}, {"frequency_cm-1": 957, "symmetry": "B2g", "area_percent_of_strongest": "<1", "kinetic_energy_and_motion": "O 76%, V 24%; stretches V–O"}], "optical_modes_by_where_symmetry_allows_them": {"Raman": "13Ag + 14B1g + 13B2g + 14B3g", "infrared": "13B1u + 12B2u + 13B3u", "neither Raman nor infrared": "13Au"}, "mean_electronic_permittivity": 5.6}, "ground_state": {"method": "r²SCAN", "program": "dft", "energy_above_hull_meV_per_atom": 21, "magnetic_order": "none"}, "notes_on_the_results": {"notes": ["In the vibration at 606 cm⁻¹, with the largest move of an atom taken as 0.1 Å, the first-order changes of length include 0.00 to +0.12 Å for V–O (1.66 to 1.75 Å long, and changing most at 1.75) and −0.02 to 0.00 Å for Mg–O (2.05 to 2.16 Å long, and changing most at 2.05).", "For the three strongest lines, the sites with at least 15% of the kinetic energy are: O3 (59%) and O2 (28%) in the Ag line at 606 cm⁻¹; O1 (74%) and V (22%) in the Ag line at 954 cm⁻¹; V (33%) and O3 (29%) in the Ag line at 266 cm⁻¹. An element's sites are numbered in the structure's order.", "With a least direct gap of only 2.53 eV in r²SCAN, the Raman strengths are rough, and in our test a gap of 1.2 eV gave ZnO the wrong strongest line. They grow fast as a gap narrows, so any error in the gap shows in them, and a laser of 2.33 eV that is near the real gap, or above it, gives other strengths, by resonance.", "A separate calculation of its harmonic spectrum, by frozen waves, found no imaginary mode at its own wavevectors.", "The remaining notes are on the crystal's structure and ground state.", "The crystal lies 21 meV per atom above another structure of this formula, one built by analogy with a form of NiV₂O₆, in space group C2/c.", "Another structure of this formula, a measured one (COD 1522587) in space group C2/m, lies 8 meV per atom below the crystal."]}, "run_times": {"this_property": ["r²SCAN DFPT Γ-point phonons, permittivity and Born charges with their ground state (36 atoms, 40 k-points, further k-points of its own for the field's response): 2.1 min on 16 vCPUs (AMD EPYC).", "r²SCAN DFPT Raman tensors and χ⁽²⁾ with their ground state (36 atoms, 40 k-points, further k-points of its own for the field's response): 1.7 min on 16 vCPUs (AMD EPYC).", "Together these used 62 vCPU-minutes."]}}